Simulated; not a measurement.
{"formula": "Fe2B2O5", "space_group": "P-1", "property": "the gap and the moments in a hybrid functional", "method": {"name": "a hybrid functional, starting from the crystal as relaxed in r²SCAN+U (U = 2.5 eV on Fe)", "program": "dft", "settings": {"hybrid": "B3LYP"}, "run_in": "B3LYP", "as_run": ["The DFT code calculated the crystal as relaxed in r²SCAN+U, with no atom moved and in its magnetic order, in B3LYP, which has 20% exact exchange at every range, with parameters fitted to molecules."], "in_general": "Bands and any moments are made self-consistent in the hybrid from the ground state's magnetic order, with atoms held and without spin–orbit coupling. The less a crystal screens, the more exact exchange it needs. In our tests against 125 nonmagnetic solids' measured gaps, HSE06 was mostly nearer where PBE0 gave under 5 eV, which averaged 0.5 too wide. PBE0 was nearer above. Beyond 6.5 eV both fell short. The DFT code gives the levels and the moments, and our own scripts find the band edges among them."}, "notes": ["The DFT code calculated the crystal as relaxed in r²SCAN+U, with no atom moved and in its magnetic order, in B3LYP, which has 20% exact exchange at every range, with parameters fitted to molecules."], "structure": {"cell": {"a": 3.265, "b": 6.134, "c": 9.395, "alpha": 104.11, "beta": 90.67, "gamma": 91.83}, "sites": [["Fe", "2i", 0.2373, 0.3636, 0.101], ["Fe", "2i", 0.2652, 0.7908, 0.6373], ["B", "2i", 0.3038, 0.3204, 0.6454], ["B", "2i", 0.3349, 0.8748, 0.1692], ["O", "2i", 0.2139, 0.0866, 0.1792], ["O", "2i", 0.2355, 0.2728, 0.4994], ["O", "2i", 0.2556, 0.5255, 0.7387], ["O", "2i", 0.262, 0.6904, 0.0571], ["O", "2i", 0.4408, 0.1419, 0.7032]], "relaxed_in": "r²SCAN+U (U = 2.5 eV on Fe)", "starting_structure": "a calculated one from the Materials Project"}, "values": {"band_gap_by_B3LYP_in_eV": 3.49}, "notes_on_the_results": {"notes": ["Band gap (B3LYP): 3.49 eV, direct. That is in the zone of the magnetic cell, which is twice as large as the crystal's primitive cell and folds its bands. r²SCAN+U's own gap is 2.87 eV, and its least direct gap is 3.00 eV.", "Moments in B3LYP: Fe1 3.41 (3.43 before), Fe2 3.41 (3.43 before) μB, with a net moment of 0.00 μB per formula unit."]}, "run_times": {"this_calculation": ["B3LYP single point with band energies (36 atoms, 20 k-points, bands at 6 k-points, spin-polarised): 2.1 min on 16 vCPUs (AMD EPYC)."]}}